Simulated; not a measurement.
{"formula": "CsErZnSe3", "space_group": "Cmcm", "property": "point defect", "of": {"defect": "Al on Zn's site"}, "method": {"name": "DD-RSH-CAM supercell at one k-point, with the atoms held where r²SCAN+rVV10 left them after a search in PBEsol, and corrected for its size", "program": "VASP 6.6.1, with our DFT code for the band gap and the permittivities, and pydefect 0.10.1 for the correction", "known_error": "Seventeen donors' levels were 0.19 eV from measured ones on average, but the six deeper than 0.1 eV were 0.4 off and the worst 1.7."}, "notes": ["Charges from +1 to −1 were calculated, in a supercell of 48 atoms whose images lie 10.0 Å apart. There, at one mean-value k-point, away from Γ, VASP relaxed twelve defect structures with PBEsol, and then, with r²SCAN+rVV10, the best at each charge that the defect held. A relaxation stops, often at its first step in the second functional, once it is predicted to gain under 4 meV more in the first or 8 meV in the second, and that gain is counted. One that runs out of steps may have up to 50 meV left. The size correction (after Kumagai and Oba) uses a static permittivity of 6.7 to 12.3 by axis.", "VASP then ran DD-RSH-CAM on two of the defect's structures and on the perfect cell, with the atoms held. Those are the states that were stable in r²SCAN or might become so, and the hybrid hasn't tested any other charge. The valence-band top is the perfect cell's highest level, moved by r²SCAN's step from its k-point to the true top, and the gap of 3.6 eV is DD-RSH-CAM's by our DFT code. The 4f electrons of Er are held in the core, so any band edge, level or trapping that they would bring is left out. DD-RSH-CAM's share of exact exchange falls from 100% at short range to 20% at long range, which is the inverse of the crystal's electronic permittivity, and is half way between at 0.4 Å.", "Only the nearest neighbours are listed, so longer bonds may be left out.", "The remaining notes are on the crystal's structure and ground state.", "Er is calculated as trivalent, with its 4f electrons held in the core, so their moment and levels are left out. Its PAW file is pslibrary's, regenerated with an added f projector that was set by agreement with VASP.", "The gap in r²SCAN+rVV10 is usually too narrow, but the 4f levels that are left out, above all Pr's and Tb's, can really lie inside a wide gap, and make the real one narrower still."], "caution": "Some of these results are doubtful; see the notes after them.", "structure": {"cell": {"a": 4.092, "b": 15.799, "c": 10.8}, "sites": [["Cs", "4c", 0, 0.2587, 0.25], ["Er", "4a", 0, 0, 0], ["Zn", "4c", 0, 0.5407, 0.25], ["Se", "4c", 0, 0.946, 0.25], ["Se", "8f", 0, 0.3817, 0.5564]], "relaxed_in": "r²SCAN+rVV10", "starting_structure": "a measured one from the Crystallography Open Database"}, "values": {"host_band_gap_eV": 3.64, "stable_charges": null, "transition_levels": [{"charges": "+1/-1", "above_valence_band_eV": null, "below_conduction_band_eV": null}]}, "ground_state": {"method": "r²SCAN+rVV10", "program": "our DFT code", "energy_above_hull_meV_per_atom": 0, "magnetic_order_without_4f_moments": "none"}, "notes_on_the_results": {"notes": ["As the Fermi level rises through the gap, the defect's charge seems to go from +1 to −1. (+1/−1) isn't settled: at a charge of 0, the search for a trapped electron found only one that has at most a quarter of its orbital on any one atom, and whose depth this method can't give. Whatever that state's energy, the charges +1 and −1 cross 3.45 eV above the valence-band top and 0.19 eV below the conduction-band bottom, so the donor level is at least that deep. The charge of −1 may not be stable at all, since the state at a charge of 0 may lie lower.", "Counting from the valence-band top, the study from r²SCAN+rVV10's energies, in HSE06's gap of 3.0 eV, has (+1/−1) unsettled at 2.80 eV.", "At a charge of +1, it has 4 Se at 2.36 to 2.44 Å, where Zn had 4 Se at 2.42 to 2.54 Å. At a charge of −1, it has 3 Se at 2.39 to 2.49 Å and 1 Zn at 2.47 Å, where Zn had 4 Se at 2.42 to 2.54 Å (of which 1 Se is now 3.20 Å away), and lies 0.8 Å off the site, and one Zn atom has moved 1.2 Å towards the defect's site."]}, "run_times": {"this_property": ["Our DFT code, r²SCAN DFPT permittivity and Born charges with their ground state (12 atoms, 81 k-points, 768-point k-mesh for the field's response in a reduced basis): 7.6 min on 16 vCPUs (Intel Xeon).", "Our DFT code, RPA@r²SCAN dielectric matrix at one q-point with its ground state (12 atoms, 3 k-points, 1,456 empty bands, 150 eV screening cutoff): 38 s on 16 vCPUs (AMD EPYC).", "Our DFT code, DD-RSH-CAM single point (12 atoms, 48 k-points): 2.2 min on 16 vCPUs (AMD EPYC).", "Our DFT code, DD-RSH-CAM's screened stand-in single point with band energies (12 atoms, 48 k-points, bands at 1 k-point): 3.1 min on 16 vCPUs (Intel Xeon).", "Our DFT code, r²SCAN single point, 2 runs (12 atoms): 16 s (48 k-points) and 25 s (120 k-points) on 4 vCPUs (Intel Xeon).", "Our DFT code, r²SCAN single point with band energies (12 atoms, 48 k-points, bands at 49 k-points): 9 s on 16 vCPUs (AMD EPYC).", "Our DFT code, r²SCAN single point with band energies (12 atoms, 48 k-points, bands at 8 k-points): 17 s on 4 vCPUs (Intel Xeon).", "Our DFT code, HSE06 single point with band energies (12 atoms, 48 k-points, bands at 1 k-point): 5.4 min on 16 vCPUs (Intel Xeon).", "Our DFT code, r²SCAN single point with band energies (12 atoms, 81 k-points, bands at 4 k-points): 59 s on 4 vCPUs (Intel Xeon).", "Our DFT code, r²SCAN DFPT Γ-point phonons, permittivity and Born charges with their ground state (12 atoms, 81 k-points, 768-point k-mesh for the field's response in a reduced basis): 32 min on 16 vCPUs (Intel Xeon).", "pydefect, finite-size charge corrections, 16 runs: 1 to 3 s each on 4 vCPUs (AMD EPYC), summing to 35 s.", "Its runs, timed or not, include those on the perfect crystal, and the semilocal search for the defect's structures."]}}